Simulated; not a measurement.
{"material": "amorphous Hf₆₀Al₂₀Zr₁₄Si₆ oxynitride with 49% N", "nominal_atomic_percent": {"Al": 7.92, "Hf": 23.75, "N": 29.6, "O": 30.81, "Si": 2.38, "Zr": 5.54}, "how_its_cells_were_made": "The learned potential PET-MAD-S 1.6 cooled 6 melts of about 101 atoms (starting temperature 4200 to 4500 K) at 93 to 290 K/ps, with its pressure corrected to DFT's, to 45% of their starting temperature, and then to 300 K in a few ps. VASP, in r²SCAN+rVV10 without spin, then relaxed each glass's atoms and volume at 0 K. Springs kept the hot anions from pairing. So fast a quench leaves more disorder than a real glass has, and the composition may really crystallise or unmix.", "cells": 6, "density": {"method": "The volume that VASP's r²SCAN+rVV10 gave after the learned potential's quench.", "known_error": "It was 4% from the measured density (root mean square) in 45 oxide glasses and dense films.", "g_per_cm3": 7.94}, "thermal_conductivity": {"method": "Calculated by the harmonic theory of Allen and Feldman, in r²SCAN+rVV10 without spin, by our plane-wave PAW DFT code. That relaxed each cell's atoms again at its volume, to 0.003 eV/Å, and found its force constants by perturbation theory, at 500 eV and Γ. They were interpolated to 4×4×4 wavevectors, with the long-ranged forces of the Born charges. A mode's diffusivity sums its couplings to the others by the heat flux, and we gave that sum's delta function a Gaussian's standard deviation of 1.2 to 1.3 meV, which is four spacings of the lower half of the modes. The modes have Bose–Einstein statistics, and the structure is frozen at every temperature. Anharmonicity, the long free paths of sound waves, any electrons' heat and a film's interfaces are left out.", "known_error": "It usually reads low, and it failed its check on films. For about 55 bulk oxide glasses at room temperature, it gave a median 0.8 of the measured value, and 0.65 to 1.1 for eight in ten. About a quarter of those were measured as diffusivities, which we multiplied by our own heat capacities. For 19 oxide and nitride films the median was 0.8 too, but that range was 0.5 to 1.6, and it predicted the changes between one laboratory's films no better than assuming none. In–Zn and In–Ga–Zn oxides read 0.45 to 0.75, and no oxide of Hf or Zr could be checked. Other temperatures are nearly unchecked, and the cold values can be much lower still, as Si₃N₄'s was at 100 K.", "numerical_tests": "In tests on three to fourteen oxide cells each, other k-points, a higher cutoff or HSE06 moved the value at 300 K by under 2%. Twice the atoms moved Al₂O₃'s by 2%, and SiO₂'s by −1 ± 8%. VASP's force constants, with our own sum, agreed within 3% in two cells.", "at_300_k_w_per_m_k": 0.787, "its_standard_error_over_the_cells": 0.01, "by_cell_at_300_k_w_per_m_k": {"1": 0.77, "2": 0.798, "3": 0.832, "4": 0.773, "5": 0.777, "6": 0.769}, "thermal_diffusivity_at_300_k_mm2_per_s": 0.326, "by_temperature_w_per_m_k": {"100 K": 0.369, "150 K": 0.515, "200 K": 0.632, "250 K": 0.721, "300 K": 0.787, "400 K": 0.871, "500 K": 0.919, "600 K": 0.949}}, "minimum_thermal_conductivity": {"method": "Cahill and Pohl's formula, for comparison, with the speeds of sound from Voigt's averages of VASP's r²SCAN+rVV10 elastic constants. For those a learned potential proposed how the ions follow a strain.", "known_error": "For about 75 oxides and nitrides, the value at 300 K was a median 1.0 times the measured one, and 0.7 to 1.6 for eight in ten. Such cells' Young's moduli average about a fifth under the measured ones, so the speeds are probably a tenth low.", "longitudinal_and_transverse_speeds_km_per_s": [5.43, 2.9], "at_300_k_w_per_m_k": 1.0, "at_high_temperature_w_per_m_k": 1.2}, "thermodynamics": {"method": "Our harmonic sums over the same r²SCAN+rVV10 modes of our DFT code, at constant volume.", "known_error": "They weren't checked against measurements. They leave out anharmonicity, expansion, the glass transition and the configurational entropy.", "heat_capacity_j_per_g_k": {"100 K": 0.122, "150 K": 0.184, "200 K": 0.234, "250 K": 0.274, "300 K": 0.304, "400 K": 0.344, "500 K": 0.367, "600 K": 0.381}, "vibrational_entropy_at_300_k_j_per_k_and_mole_of_atoms": 18.6, "zero_point_energy_mev_per_atom": 74.3}, "vibrations": {"method": "Our sums over the same harmonic r²SCAN+rVV10 modes and Allen–Feldman diffusivities of our DFT code, with the cells pooled. A participation ratio is 1 where all atoms share a mode's energy equally.", "known_error": "They weren't checked against measurements. In four cells of various glasses, VASP's wavenumbers agreed within about 5 cm⁻¹ (root mean square). So small a cell describes the lowest band poorly, and overstates a localised mode's participation ratio.", "columns": ["per cent of the modes", "their mean diffusivity in mm²/s", "per cent of the conductivity at 300 K", "their mean participation ratio at Γ", "per cent of the infrared intensity at Γ, by the Born charges of every cell"], "by_wavenumber_per_cm": {"0 to 100": [8.6, 0.547, 19.8, 0.2, 0.8], "100 to 200": [18.1, 0.34, 25.0, 0.25, 4.1], "200 to 300": [13.5, 0.263, 13.4, 0.32, 11.4], "300 to 400": [12.4, 0.288, 12.0, 0.33, 18.9], "400 to 500": [13.3, 0.314, 12.2, 0.32, 23.2], "500 to 600": [12.0, 0.294, 8.7, 0.29, 18.1], "600 to 700": [8.7, 0.293, 5.1, 0.27, 10.4], "700 to 800": [7.7, 0.252, 3.1, 0.2, 6.6], "800 to 900": [3.7, 0.121, 0.6, 0.09, 3.3], "900 to 1000": [1.6, 0.057, 0.1, 0.03, 2.4], "1000 to 1100": [0.3, 0.032, 0.0, 0.03, 0.6], "1100 to 1200": [0.1, 0.011, 0.0, 0.02, 0.1]}}, "dielectric_response": {"method": "Perturbation theory in r²SCAN+rVV10 by our DFT code, on a shifted 2×2×2 mesh, with the ions' part from the harmonic modes at Γ. One soft mode can dominate that part in a cell, so these are medians over every cell.", "known_error": "These weren't themselves checked against measurements. In 356 oxide cells both constants were a median 2% above those of a method in VASP, whose static constant erred by about 25% against measured oxides. That one was 1.6 to 1.8 times too high for five of nine films with much La or Zr, and only 0.4 to 0.6 of the four highest measured constants, those of Nb₂O₅, SrTa₂O₆, LaLuO₃ and a bismuth borate.", "electronic_dielectric_constant": 5.48, "static_dielectric_constant": 22.2, "mean_born_charges_e": {"Al": 2.96, "Hf": 4.76, "N": -3.12, "O": -2.59, "Si": 3.3, "Zr": 4.93}}, "notes_on_the_results": {"remarks": ["1 of the 6 melts showed Bragg peaks at first, and ended amorphous only when cooled again, faster."]}, "run_times": ["r²SCAN+rVV10 relaxation, perturbation theory with a field and Allen–Feldman sums in our DFT code, 6 runs (101 atoms): 671 to 879 s each on 16 vCPUs (AMD EPYC)."]}